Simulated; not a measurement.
{"step": "SiClI2* → SiClI* + I*", "face": "C49-TiSi₂(021)", "about": "Part of a network of reactions for the thermal atomic layer deposition of TiSi2 on itself. The slab was cut from the crystal at rev-vdW-DF2's lattice (a = 3.537, b = 13.585, c = 3.572 Å), and is 8.6 Å thick, with its lowest 56% of atoms held and Si outermost. In rev-vdW-DF2 it had the lowest surface energy, by only 0.1%, of 34 endings of 9 low-index faces that aren't polar, each in its smallest cell, at chemical potentials midway between those of the film's equilibria with its two neighbouring solids. In rev-vdW-DF2's tests of this slab with Cl, CO and an adatom, a finer k-mesh than the energies' moved an energy of adsorption by up to 0.010 eV (0.7%), a wider cell (where the site was the same) by 0.01 eV (0.8%), and more held layers by 0.04 eV (3.3%), where the percentages are of those energies' mean size. By rev-vdW-DF2's static energies this ending would take up more Si even at the film's Si-poor limit, so a lone fragment here binds to a face that would probably be partly covered. The solid TiSi2 of a cycle's reactions is the usual form, against which this one's static energy is -0.015 eV an atom in rev-vdW-DF2. The film is taken to be this form of the crystal, though it may grow in another, or be amorphous.", "method": "Plane-wave PAW DFT in our DFT code. rev-vdW-DF2 made the structures and vibrations, from starts that learned potentials proposed, and r²SCAN+rVV10, optB88-vdW and RPBE are single points on those structures. optB88-vdW is close kin to rev-vdW-DF2, so their agreement shows little, and RPBE has no dispersion, so it binds large fragments too weakly. A star marks what is adsorbed. Each fragment is alone in its cell on a clean face, where a film that grows is crowded and rough. Energies are electronic, with no zero-point energy unless they say so. The slab is Ti30Si60, with its lowest 50 atoms held, in a cell of 1.36 nm² by 25 Å, with a dipole correction. Its k-mesh is 2×2 shifted for structures and 3×3 for energies, which are extrapolated from a Gaussian smearing of 0.2 eV. Each energy had a search for lower electronic states. rev-vdW-DF2's also tested for a magnet, and the other methods have spin only where it found one. Wavenumbers are with the slab held still, so by the reduced mass the stretch of a bond to one of its atoms is too low, by up to about half where that atom is much the lighter. Reactants and products are each at their lowest found, and apart, from runs that aren't among those timed here. Atoms count as bonded within 1.22 times the sum of their covalent radii plus 0.1 Å, and hollows of different stacking aren't told apart.", "search": "The learned potential PET-MAD began 18 scans and 40 guesses with the bonds half made, and refined the lowest, which it also tried at 24 other places. Another learned potential climbed from 32 copies of the lowest tops. A second search began from a low pose of SiClI2* that DFT had relaxed. DFT tried 5 of the lowest paths, and a lower one may exist. Moves between sites and conformers are taken to be faster than the step. One calculator jumped between all these structures, which is the likely cause of any warning on its trajectory's energy.", "known_errors": ["Against 15 barriers of small molecules on Ru, Rh, Ir and NiAl, derived from measurements (three are those of functionals that match molecular beams, one of them RPBE), the mean absolute error was 0.41 eV (46% of the mean size) in rev-vdW-DF2, 0.50 (55%) in r²SCAN+rVV10, 0.35 (39%) in optB88-vdW and 0.16 (18%) in RPBE. On average rev-vdW-DF2 put the 7 from the gas 0.56 eV (77%) too low, the 5 splittings on the surface 0.29 eV (31%) too low and the 3 recombinations 0.28 eV (22%) too high. In rev-vdW-DF2, 29 differences between them of over 0.2 eV (0.87 on average) were 58% off, and 86% had the right sign. So rev-vdW-DF2 missed our pass mark (0.2 eV and 25%, with differences under 50% off and 85% right in sign). RPBE met it. Trends between faces are barely tested. No measured case had a halogen, a precursor or a large ligand, or was on Mo or a silicide.", "A random 162 steps were searched again on PET-MAD alone, about three times as hard and from another seed. In rev-vdW-DF2 its top was over 0.1 eV lower (about 14% of a typical barrier) in 24, and that much higher in 11. Only 10 of the lower ones were converged saddles that lead to the products, and those were at most 0.5 eV lower.", "As a test of the program alone, VASP made r²SCAN+rVV10 single points on the same structures for 1099 steps of smaller fragments without spin. Its barriers differed from our DFT code's by a mean 0.004 eV (0.6% of their mean size), and by at most 0.03."], "outcome": "The top is a saddle that was converged on DFT's forces, with a negative curvature along its mode. DFT relaxations from its two sides gave the structures before and after it. Those could stop at 0.05 eV/Å, so either may be a shelf and no true minimum.", "top_above_the_reactants_eV": {"rev-vdW-DF2": 0.14, "r²SCAN+rVV10": 0.12, "optB88-vdW": 0.07, "RPBE": 0.09, "range": "0.07 eV, 67% of their mean size (0.07 eV without RPBE)"}, "rates": {"about": "By transition-state theory, at kT/h over the highest in free energy of the top and the two sides, with no tunnelling, diffusion or count of equivalent paths. Where two fragments meet, a constant is per site, and is to be multiplied by both coverages. The adsorbate's atoms vibrate harmonically on a rigid slab, with imaginary modes and those under 50 cm⁻¹ raised to that, which understates the entropy of what is loosely bound.", "°C": [200, 300, 400], "forward": {"rev-vdW-DF2_zero_point_change_to_the_top_eV": 0.0, "rev-vdW-DF2_prefactor_over_the_top_at_300_°C_per_s": "2.2e+12", "log10_rate_constant_per_s": {"rev-vdW-DF2": [10.8, 11.1, 11.3], "r²SCAN+rVV10": [11.1, 11.3, 11.5], "optB88-vdW": [11.6, 11.7, 11.8], "RPBE": [11.4, 11.5, 11.7], "range": [0.8, 0.6, 0.5], "range_without_RPBE": [0.8, 0.6, 0.5]}}, "backward": {"rev-vdW-DF2_zero_point_change_to_the_top_eV": -0.01, "rev-vdW-DF2_prefactor_over_the_top_at_300_°C_per_s": "1.3e+12", "log10_rate_constant_per_s": {"rev-vdW-DF2": [4.7, 6.0, 6.9], "r²SCAN+rVV10": [2.6, 4.3, 5.5], "optB88-vdW": [4.9, 6.2, 7.1], "RPBE": [0.5, 2.5, 3.9], "range": [4.4, 3.7, 3.2], "range_without_RPBE": [2.3, 1.9, 1.6]}}}, "in_rev-vdW-DF2": {"apart": {"SiClI2*": "Si to 1 Si and 1 Ti; I to 1 Si and 2 Ti; I to 1 Si and 1 Ti", "SiClI*": "Si to 2 Si", "I*": "I to 1 Si and 1 Ti"}, "along_the_path": {"before": {"eV_against_the_top_on_the_structures_mesh": -0.14, "parting_Si2–I4_Å": 2.83, "bonded": "Si to 1 Si and 1 Ti; I to 1 Si and 2 Ti; I to 1 Si and 1 Ti"}, "top": {"eV_against_the_top_on_the_structures_mesh": 0.0, "parting_Si2–I4_Å": 3.61, "bonded": "Si to 1 Si and 1 Ti; I to 1 Ti; I to 1 Si and 1 Ti"}, "after": {"eV_against_the_top_on_the_structures_mesh": -0.73, "parting_Si2–I4_Å": 3.53, "bonded": "Si to 1 Si and 1 Ti; I to 1 Si and 1 Ti (×2)"}}, "at_the_top": {"bonds_to_the_slab_Å": {"Si2–Si(s)": [2.33], "Si2–Ti(s)": [2.54], "I3–Ti(s)": [2.84], "I4–Si(s)": [2.55], "I4–Ti(s)": [2.94]}, "own_bonds_Å": {"Cl1–Si2": 2.09, "Si2–I3": 2.72}, "bader_charge_e": -0.8, "bader_charges_e": {"Cl1": -0.73, "Si2": 0.71, "I3": -0.36, "I4": -0.42}, "work_function_eV": {"clean": 4.95, "with_it": 4.74}, "d_band_centre_of_the_bonded_atoms_when_clean_eV": 1.01, "largest_move_of_a_slab_atom_Å": 1.16, "wavenumbers_cm-1": "20i 43 57 60 66 84 118 132 159 184 266 518"}}, "notes": ["Past the top further bonds part, to give SiCl* + 2 I*, so the path doesn't end at the equation's products, and any backward rate follows only from detailed balance."], "doubts": ["Some of these results are doubtful; see the notes after them."], "notes_on_the_results": {"doubts": ["SiClI2* moves an atom of the slab by 1.19 Å, so it doesn't simply lie on the face as that was cut.", "The top moves an atom of the slab by 1.16 Å, so it doesn't simply lie on the face as that was cut."]}, "run_times": ["a search for a fragment's poses with the learned potential PET-MAD (94 atoms): 422 s on 16 vCPUs (AMD EPYC).", "a search for a step's saddles with the learned potential PET-MAD, 2 runs (94 atoms): 1,168 to 1,250 s each on 16 vCPUs (AMD EPYC, Intel Xeon).", "rev-vdW-DF2 search for a saddle and its ends in our DFT code, with the learned potential PET-MAD choosing the steps, 2 runs (94 atoms): 698 to 815 s each on 16 vCPUs (Intel Xeon).", "rev-vdW-DF2 relaxation of a slab in our DFT code (90 atoms): 52 s on 16 vCPUs (Intel Xeon).", "rev-vdW-DF2 single point on a slab in our DFT code, with a search for lower electronic states, 3 runs (90 to 94 atoms): 31 to 912 s each on 16 vCPUs (AMD EPYC, Intel Xeon).", "r²SCAN+rVV10 single point on a slab in our DFT code, with a search for lower electronic states, 2 runs (90 to 94 atoms): 119 to 285 s each on 16 vCPUs (AMD EPYC, Intel Xeon).", "optB88-vdW single point on a slab in our DFT code, with a search for lower electronic states, 2 runs (90 to 94 atoms): 33 to 67 s each on 16 vCPUs (AMD EPYC).", "RPBE single point on a slab in our DFT code, with a search for lower electronic states, 2 runs (90 to 94 atoms): 44 to 105 s each on 16 vCPUs (AMD EPYC, Intel Xeon).", "searches for saddles and their ends with a learned potential, and not DFT (94 atoms): 23 s on one shared H100.", "rev-vdW-DF2 force constants of an adsorbate by finite differences in our DFT code (94 atoms): 449 s on 16 vCPUs (AMD EPYC)."]}